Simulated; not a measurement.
{"formula": "BaBi2O6", "space_group": "P-31m", "property": "point defect", "of": {"defect": "O vacancy"}, "method": {"name": "r²SCAN supercell at one k-point, searched from several starting structures in PBEsol, corrected for its size, and set against HSE06's band edges", "program": "VASP 6.6.1, with our DFT code for the band edges and the permittivity, and pydefect 0.10.1 for the correction", "known_error": "Seven anion vacancies' levels were 0.6 eV from measured ones on average; formation energies were 0.5 eV off for Schottky and Frenkel pairs, nearly all in halides, and a like calculation of neutral oxygen vacancies was 0.8 eV off."}, "notes": ["Charges from +2 to −2 were calculated, in a supercell of 54 atoms whose images lie 9.7 Å apart. There, at one mean-value k-point, away from Γ, VASP relaxed eleven defect structures with PBEsol, and then, with r²SCAN, the best at each charge that the defect held. A relaxation stops, often at its first step in the second functional, once it is predicted to gain under 4 meV more in the first or 8 meV in the second, and that gain is counted. One that runs out of steps may have up to 50 meV left. The size correction (after Kumagai and Oba) uses a static permittivity of 8.3 to 13.0 by axis.", "The remaining notes are on the crystal's structure and ground state.", "The gap in r²SCAN is typically 20 to 30% too narrow, by our tests."], "caution": "Some of these results are doubtful; see the notes after them.", "values": {"host_band_gap_eV": 2.82, "stable_charges": [2, 1, 0, -1], "transition_levels": [{"charges": "+2/+1", "above_valence_band_eV": 1.75, "below_conduction_band_eV": 1.06}, {"charges": "+1/0", "above_valence_band_eV": 2.11, "below_conduction_band_eV": 0.71}, {"charges": "0/-1", "above_valence_band_eV": 2.76, "below_conduction_band_eV": 0.06}], "formation_energy_with_fermi_level_at_valence_band_top_eV": {"+2": -1.93, "+1": -0.17, "0": 1.93, "-1": 4.69, "-2": 8.0}, "formation_energy_with_fermi_level_in_mid_gap_eV": 0.89, "growth_for_these_energies": {"chemical_potentials_from_elements_at_0_K_eV": {"O": -0.15}, "in_equilibrium_with": ["solid Ba₂Bi₂O₇ (structure by analogy)", "solid Bi₄O₇ from the Materials Project"]}, "unpaired_electrons": {"+2": 0, "+1": 1, "0": 0, "-1": 1}, "capture_of_a_carrier": {"charge_before": 1, "captures": "hole", "zero_phonon_line_eV": 1.75, "relaxation_energy_eV": 0.82, "mean_phonon_energy_meV": 42, "huang_rhys_factor": 19.5, "classical_barrier_to_nonradiative_capture_eV": 0.26, "emission_peak_if_radiative_eV": 0.93, "emission_width_at_300_K_eV": 0.54}}, "structure": {"cell": {"a": 5.606, "c": 5.779}, "sites": [["Ba", "1a", 0, 0, 0], ["Bi", "2d", "1/3", "2/3", 0.5], ["O", "6k", 0.3805, 0, 0.295]], "relaxed_in": "r²SCAN", "starting_structure": "a calculated one, made by putting other elements into a structure from the Materials Project or the Crystallography Open Database and relaxing it with the learned potential PET-OMat"}, "ground_state": {"method": "r²SCAN", "program": "our DFT code", "energy_above_hull_meV_per_atom": 0, "magnetic_order": "none"}, "notes_on_the_results": {"notes": ["Aligned by the mean electrostatic potential, HSE06's valence-band top lies 0.74 eV below r²SCAN's, and its conduction-band bottom 0.20 eV above r²SCAN's, whose gap is 1.87 eV with the supercell's settings. These values leave out spin–orbit coupling, which widens the ground state's gap by 0.03 eV. Unless it is said below, a deep level stays put while those edges move, so its depth changes by that edge's shift.", "At a charge of +2, its 2 nearest Bi (at first 2.11 Å away) move about 0.3 Å outwards. At a charge of +1, with one unpaired electron and 61% of the atoms' spin on three O and one Bi, its 2 nearest Bi (at first 2.11 Å away) move about 0.2 Å outwards. At a charge of 0, its 2 nearest Bi (at first 2.11 Å away) move by under 0.05 Å on average. At a charge of −1, with one unpaired electron and 73% of the atoms' spin on three O and one Bi, its 2 nearest Bi (at first 2.11 Å away) move by up to 0.1 Å outwards and 0.1 Å inwards.", "By these energies the crystal can't form from O₂ at 1000 K and 1 bar (−1.10 eV for O), so the growth that needs the least of that gas is taken, whether or not it is the best.", "At a charge of +1 the defect can capture a hole from the valence-band top, which frees 1.75 eV. The atoms then move, by 3.6 amu^½ Å in mass-weighted distance, and give 0.82 eV to phonons, so the emission peaks at 0.93 eV. Of that relaxation, 0.28 eV is the correction for the cell's size, mostly for the ions' polarisation beyond it. The motion and its forces are only those within the cell. By the forces that set off that motion, the phonons' mean energy is 42 meV, and so the Huang–Rhys factor is 19. That makes the band 0.44 eV wide at half its height in the cold, and 0.54 eV at 300 K. The two states' parabolas cross 0.26 eV up, which is the classical barrier to capture without light. Any error in HSE06's gap passes into these energies. Stiff modes rule the phonons' mean energy, so the Huang–Rhys factor is a lower bound. The hole is taken from its band's edge, though by this method it first traps itself in this crystal, by 0.67 eV, which would lower the zero-phonon line by as much. In our tests in GaN, this method's emission peaks were 0.15 to 0.9 eV too low.", "With the Fermi level less than 0.96 eV above the valence-band top its energy is below zero, so it would form until it had pushed the Fermi level back.", "At a charge of −2, where it isn't stable, the last carriers may be the band's own, which only so small a cell holds near the defect. The level (0/−1) lies inside r²SCAN's own conduction band, and would leave the gap if it moved with that edge to HSE06's. The level (0/−1) lies so near the conduction-band bottom that the charge −1 may not be stable. In such a compound of Bi, HSE06's gap may be too wide as well as too narrow, and the levels' depths err with it. The edges' error also passes into the formation energies of charged states, and of those with a shallow or localised carrier.", "The remaining notes are on the crystal's structure and ground state.", "Learned potentials relaxed some other structures of this formula and put them higher, and DFT didn't calculate them, so one may still be lower."]}, "run_times": {"this_property": ["Our DFT code, HSE06 single point with band energies (9 atoms, 4×4×4 k-mesh, bands at 2 k-points): 25 s on 16 vCPUs (AMD EPYC).", "Our DFT code, r²SCAN single point with band energies (9 atoms, 5×5×5 k-mesh, bands at 4 k-points): 10 s on 4 vCPUs (AMD EPYC).", "Our DFT code, r²SCAN DFPT Γ-point phonons, permittivity and Born charges with their ground state (9 atoms, 5×5×5 k-mesh, further k-points of its own for the field's response): 27 s on 16 vCPUs (AMD EPYC).", "pydefect, finite-size charge corrections, 15 runs: 2 to 3 s each on 4 vCPUs (AMD EPYC), summing to 36 s.", "Its runs, timed or not, include those on the perfect crystal, and any on an element, but not those behind its hull of competing phases."]}}